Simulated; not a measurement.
{"formula": "K2AgClF6", "space_group": "P-1", "property": "spin–orbit splittings at the band edges", "method": {"name": "r²SCAN with spin–orbit coupling", "program": "dft", "known_error": "In our tests on 11 semiconductors with no atom heavier than tellurium, r²SCAN's split-off energies were typically 5% under the measured ones (in Carrier and Wei, arXiv:cond-mat/0403409), while its gaps are usually too narrow, and its spin splittings have had only one test against measurement (Sakano et al., arXiv:1205.3005)."}, "notes": ["The bands, and so the gap, were made self-consistent with spin–orbit coupling, with no atom moved.", "The crystal has an inversion, which with time reversal keeps every level twofold, so no band's spins are split.", "Coordinates of k are in the reciprocal axes of the conventional cell.", "The remaining notes are on the crystal's structure and ground state.", "r²SCAN puts Cu's and Ag's filled d levels too high, so such a compound's gap is typically 1 to 2 eV too narrow, and can close."], "values": {"r²SCAN_gap_without_the_coupling_eV": 1.18, "r²SCAN_gap_with_the_coupling_eV": 1.18, "valence_top_at": "zone-boundary point k = (0.5, 0, −0.5)", "conduction_bottom_at": "zone-boundary point k = (−0.5, 0.5, 0.5)", "valence_spin_splitting_meV": 0, "valence_spin_splitting_coefficient_α_eV_Å": 0, "conduction_spin_splitting_meV": 0, "conduction_spin_splitting_coefficient_α_eV_Å": 0}, "structure": {"cell": {"a": 5.761, "b": 6.583, "c": 6.37, "alpha": 102.77, "beta": 107.9, "gamma": 113.26}, "sites": [["K", "2i", 0.4483, 0.2452, 0.6924], ["Ag", "1a", 0, 0, 0], ["Cl", "1g", 0, 0.5, 0.5], ["F", "2i", 0.0347, 0.8046, 0.6086], ["F", "2i", 0.2486, 0.3051, 0.0112], ["F", "2i", 0.3129, 0.0121, 0.2367]], "relaxed_in": "r²SCAN", "starting_structure": "a calculated one from the Alexandria database"}, "ground_state": {"method": "r²SCAN", "program": "dft", "energy_above_hull_meV_per_atom": 24, "magnetic_order": "none"}, "notes_on_the_results": {"notes": ["Without the coupling, neither edge is a threefold level that lies clear of the other bands, so no split-off energy is given."]}, "run_times": {"this_property": ["r²SCAN+SOC single point with band energies (10 atoms, 4×4×4 k-mesh, with a search for the band edges over many further k-points): 6 s on 16 vCPUs (AMD EPYC)."]}}